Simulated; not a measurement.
{"formula": "Ag2BiS3", "space_group": "P-1", "property": "surface energy and work function", "of": {"face": "(-1 1 1)", "termination": "AgBi, with 2 S at 0.34 Å beneath it as cut"}, "method": {"name": "r²SCAN on a slab", "program": "dft", "known_error": "In our r²SCAN tests, work functions were 0.2 eV too low on average and up to 0.7 (37 faces of 16 crystals), and five elements' mean surface energies within 21% of measurement; compounds' are untested."}, "notes": ["The surface stress is rough: in our test on one face of a metal, it went from 0.8 to 1.9 N/m with the mesh and the thickness.", "The slab is bare and stoichiometric. A learned potential (PET-OMat) chose its cut and starting positions, from which r²SCAN relaxed it. A reconstruction may have been missed, and no other thickness was tried.", "The values leave out spin–orbit coupling."], "caution": "Some of these results are doubtful; see the notes after them.", "values": {"surface_energy_J_per_m2": 0.25, "work_function_eV": 4.57, "tensile_surface_stress_averaged_over_directions_N_per_m": 0.3, "outer_atoms_move_out_from_slab_middle_A": {"Ag": -0.31, "Bi": 0.08}}, "structure": {"cell": {"a": 6.635, "b": 6.851, "c": 6.779, "alpha": 60.54, "beta": 71.96, "gamma": 82.07}, "sites": [["Ag", "1a", 0, 0, 0], ["Ag", "1f", 0.5, 0, 0.5], ["Ag", "2i", -0.0081, 0.6558, 0.678], ["Bi", "2i", 0.4965, 0.6648, 0.1721], ["S", "2i", 0.2326, 0.0451, 0.2228], ["S", "2i", 0.2012, 0.3297, 0.6234], ["S", "2i", 0.2864, 0.6823, 0.8594]], "relaxed_in": "r²SCAN", "starting_structure": "a calculated one from the Alexandria database", "slab": {"atoms": 36, "thickness_A": 11.3, "surface_cell": {"a": 6.87, "b": 10.17, "gamma": 76.4}}}, "ground_state": {"method": "r²SCAN", "program": "dft", "energy_above_hull_meV_per_atom": 43, "magnetic_order": "none"}, "notes_on_the_results": {"notes": ["The atoms of so soft a crystal can stay where the learned potential left them, with forces under the limit, so the outer atoms' moves are unsure.", "The cut breaks 8.8 Ag–S (2.60 to 3.01 Å) and 5.9 Bi–S (3.01 to 3.04 Å) bonds per nm², besides 2.9 Ag–S (3.05 Å) contacts, for the two new faces together."]}, "run_times": {"this_property": ["The learned potential PET-OMat, first guess at the structure, which DFT may not use (12 atoms): 9 s on 4 vCPUs (AMD EPYC).", "The learned potential PET-OMat, screening and relaxations of candidate slabs, 3 runs (at most 112 atoms): from 92 s (1 face) to 11 min (19 faces) on 16 vCPUs (AMD EPYC), summing to 15 min.", "r²SCAN relaxation in a fixed cell, 5 runs (cell with vacuum): from 1.7 min (36 atoms, 24 k-points, 7 steps) to 6.5 min (48 atoms, 20 k-points, 11 steps) on 16 vCPUs (Intel Xeon), summing to 16 min.", "r²SCAN single point, 8 runs: from 56 s (12 atoms, 840 k-points) to 3.4 min (48 atoms, 35 k-points, cell with vacuum) on 16 vCPUs (Intel Xeon), summing to 16 min.", "Together these used 12 vCPU-hours.", "These runs were for 5 cuts of its faces together."]}}